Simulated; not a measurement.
{"formula": "Se2O2F2", "space_group": "C2", "property": "electronic permittivity and Born charges", "method": {"name": "HSE06 perturbation theory, with the ions held, on the structure from r²SCAN+rVV10", "program": "dft", "known_error": "In our tests of HSE06 on 19 crystals without moments, the electronic permittivity was typically 2% from the measured one, and at worst 35% too low."}, "notes": ["The indices and the reflectance, at normal incidence, hold well below the gap and above the vibrations, and the polarisability is by Clausius and Mossotti's relation. A single permittivity is a mean over directions, and the single index and the reflectance follow from the mean electronic permittivity. The principal indices are listed lowest first, and the birefringence is their spread.", "Tensors have x along a and y in the plane of a and b, and a Born tensor is that of the atom at its site's listed position, with a row for each direction of the field.", "The structure's stability wasn't tested in HSE06.", "The remaining notes are on the crystal's structure and ground state.", "The gap in r²SCAN+rVV10 is typically 20 to 30% too narrow, by our tests."], "values": {"electronic_permittivity": 3.84, "refractive_index": 1.96, "principal_refractive_indices": [1.802, 1.833, 2.219], "birefringence": 0.417, "reflectance_below_the_gap": 0.105, "electronic_polarisability_Å3_per_formula_unit": 10.9, "electronic_permittivity_tensor": [[4.86, 0, 0.31], [0, 3.36, 0], [0.31, 0, 3.31]], "born_charges_e": [{"site": "Se", "mean": 2.79, "tensor": [[3.33, 0.86, -2.06], [-0.59, 3.04, 0.79], [-1.09, 0.66, 1.98]]}, {"site": "O", "mean": -1.63, "tensor": [[-2.06, -2.21, 1.47], [-0.78, -2.29, 0.69], [0.14, -0.18, -0.55]]}, {"site": "F", "mean": -1.16, "tensor": [[-1.28, 0.41, 0.59], [0.24, -0.76, -0.22], [0.95, -0.56, -1.43]]}]}, "structure": {"cell": {"a": 7.662, "b": 4.371, "c": 6.544, "beta": 121.02}, "sites": [["Se", "4c", 0.1921, 0, 0.1719], ["O", "4c", 0.2331, 0.3478, 0.1058], ["F", "4c", 0.1096, 0.1377, 0.3673]], "relaxed_in": "r²SCAN+rVV10", "starting_structure": "a calculated one from the Alexandria database"}, "ground_state": {"method": "r²SCAN+rVV10", "program": "dft", "energy_above_hull_meV_per_atom": 122, "magnetic_order": "none"}, "notes_on_the_results": {"notes": ["Light that passes straight through the layers has indices of 1.833 and 2.199, which differ by 0.365."]}, "run_times": {"this_property": ["HSE06 single point (6 atoms, 48 k-points): 13 s on 16 vCPUs (Intel Xeon).", "HSE06 DFPT permittivity and Born charges with their ground state (6 atoms, 48 k-points, further k-points of its own for the field's response): 68 s on 16 vCPUs (Intel Xeon).", "Together these used 22 vCPU-minutes."]}}